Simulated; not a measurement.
{"formula": "MnCu6Zn5", "space_group": "Immm", "property": "electric field gradients and quadrupole couplings", "method": {"name": "r²SCAN", "program": "dft", "known_error": "In our tests on 74 crystals, none a known magnet or with a U, 83 quadrupole couplings lay typically 10% from the measured ones, but small ones can be far off, and in four salts with nearly degenerate d orbitals Fe's Mössbauer splittings were mostly 1.6 to 3 times too large."}, "notes": ["The gradients are for atoms at rest. Vzz is the tensor's principal value of largest size. A coupling is the size of eQVzz/h, for the isotope's tabulated quadrupole moment Q (Stone, IAEA, INDC(NDS)-0833, 2021). A site's number counts its element's sites in the structure's order.", "The gradients are those of the magnetic state, whose order, uneven filling of the orbitals or slight distortion can give a site a gradient or an asymmetry that the structure's symmetry forbids. Where it makes a site's atoms differ, the largest is given. An NQR line leaves out the hyperfine field of that order, which would split it.", "The remaining notes are on the crystal's structure and ground state.", "r²SCAN can give a metal moments that are too large, or that the real one lacks, and can choose the wrong order."], "caution": "Some of these results are doubtful; see the notes after them.", "values": {"sites": {"Mn": {"Vzz_1e21_V_per_m2": 0.6, "asymmetry": 0.08, "isotope": "55Mn", "quadrupole_coupling_size_MHz": 4.76, "highest_NQR_line_MHz": 1.43}, "Cu1": {"Vzz_1e21_V_per_m2": 0.73, "asymmetry": 0.25, "Vzz_axis": "along c", "isotope": "63Cu", "quadrupole_coupling_size_MHz": 3.91, "highest_NQR_line_MHz": 1.97}, "Cu2": {"Vzz_1e21_V_per_m2": 0.3, "asymmetry": 0.12, "Vzz_axis": "along b", "isotope": "63Cu", "quadrupole_coupling_size_MHz": 1.6, "highest_NQR_line_MHz": 0.802}, "Zn1": {"Vzz_1e21_V_per_m2": -1.95, "asymmetry": 0.74, "isotope": "67Zn", "quadrupole_coupling_size_MHz": 5.75, "highest_NQR_line_MHz": 1.59}, "Zn2": {"Vzz_1e21_V_per_m2": -0.3, "asymmetry": 0.52, "isotope": "67Zn", "quadrupole_coupling_size_MHz": 0.895, "highest_NQR_line_MHz": 0.256}, "Zn3": {"Vzz_1e21_V_per_m2": 0.92, "asymmetry": 0.88, "isotope": "67Zn", "quadrupole_coupling_size_MHz": 2.72, "highest_NQR_line_MHz": 0.734}}}, "structure": {"cell": {"a": 4.135, "b": 5.908, "c": 12.373}, "sites": [["Mn", "2a", 0, 0, 0], ["Cu", "4h", 0, 0.2417, 0.5], ["Cu", "8l", 0, 0.2546, 0.1699], ["Zn", "2d", 0.5, 0, 0.5], ["Zn", "4i", 0, 0, 0.3327], ["Zn", "4j", 0.5, 0, 0.1614]], "relaxed_in": "r²SCAN", "starting_structure": "a calculated one from the Alexandria database"}, "ground_state": {"method": "r²SCAN", "program": "dft", "energy_above_hull_meV_per_atom": 18, "magnetic_order": "ferromagnetic", "kind_of_order_is_decided_in_this_method": false}, "notes_on_the_results": {"notes": ["At Cu2, a coarser mesh of k-points changes the gradient by 13%.", "By Löwdin's projections, Cu1's d orbitals hold 9.80 electrons, and dxy + dx²−y² − (dxz + dyz)/2 − dz² is 0.00, with z along the axis of Vzz; Cu2's d orbitals hold 9.81 electrons, and dxy + dx²−y² − (dxz + dyz)/2 − dz² is 0.00, with z along the axis of Vzz. These counts move charge from anions to cations, so they compare only between sites with like neighbours, and to about 0.03 electron. A positive imbalance makes Vzz more positive, but uneven p orbitals, which aren't counted, often outweigh it.", "At Mn, Zn1, Zn2 and Zn3, a coarser mesh of k-points may change the gradient by up to a quarter, or by 0.04 × 10²¹ V/m² where it is small.", "Where the asymmetry is near 1, Vzz's sign and axis say little.", "The remaining notes are on the crystal's structure and ground state.", "The crystal's relaxation moved far from the starting structure.", "The magnetic order is undecided, since the lowest states are too close to rank with confidence."]}, "run_times": {"this_property": ["r²SCAN single point with electric field gradients, 2 runs (12 atoms, spin-polarised): 40 s (560 k-points) and 68 s (1,280 k-points) on 16 vCPUs (AMD EPYC).", "r²SCAN single point (12 atoms, 560 k-points, spin-polarised): 52 s on 16 vCPUs (AMD EPYC).", "Together these used 43 vCPU-minutes."]}}